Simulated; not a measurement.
{"material": "Pnma TiSi(001) on P6/mmm YGa₂(0001)", "family": "joints between two conductors", "design": {"substrate": "YGa2", "film": "TiSi", "fit": 1}, "method": "One abrupt interface between two stoichiometric slabs in vacuum, at 0 K, with the film strained to the substrate. Indices are on the axes of each space group's standard setting. Each crystal was relaxed beforehand in r²SCAN+rVV10 in VASP. The learned potential PET-MAD ranked its faces and endings, and with D3 chose the arrangement, and but for magnetic metals and some other magnets set the film's thinning and inner displacements and each slab's far face, which DFT holds as they are. r²SCAN+rVV10 in our DFT code (PAW, 480 eV, dipole correction) relaxed up to 6 Å on each side of the interface, and the same atoms of each slab alone, for up to three pairs of endings. The values are those of the pair with the highest work of separation less the cost of its two cuts, which is the potential's less what the bare slabs gain in DFT.", "check_against_measurements": {"summary": "The works were compared with published values for 30 pairs. The 6 pairs of solid elements, whose values rest on estimated surface energies, were 0.27 J/m² off (root mean square), but the 24 of a metal on a carbide, nitride or boride, mostly measured as liquid drops and then raised by 28% (the median by which the solid metals' calculated surface energies exceed their liquids' measured surface tensions), were 1.3 J/m² too high on average, and their differences hardly beat predicting none (1.15 against 1.26 J/m²). The work functions of 41 faces, nearly all of elements, were 0.31 eV off, and 0.11 eV too low on average. Works between other compounds, and the distance, are unchecked. About a fifth of the library was added after this comparison: most of its magnets, ordered alloys and semimetals, every crystal of over 24 atoms, and those with Pr, Nd or a noble gas.", "properties": {"work of separation": {"bar": "missed, with an error in a change of 1.18 J/m², against a bar of 0.45 and 1.44 for predicting no change", "least_change_taken_as_resolved": "1.45 J/m²"}, "contact potential": {"bar": "missed, with an error in a change of 0.41 eV, against a bar of 0.30 and 0.82 for predicting no change", "least_change_taken_as_resolved": "0.45 eV"}}}, "warnings": ["Nothing tests how far the two crystals would react in time, or whether this interface could be grown. Other faces, endings or oxygen contents can give very different values."], "substrate": {"formula": "YGa2", "space_group": "P6/mmm", "lattice_lengths_A": [4.164, 4.164, 4.111], "face": "(0001)", "cells_in_the_ending": 1, "outer_planes_before_relaxing": "Y, Ga₂ at 2.1 Å", "on_the_relaxed_bare_face": "each element's outermost atom lies at a depth of 0.0 Å for Y and 1.8 Å for Ga", "bare_work_function_eV": 3.73}, "film": {"formula": "TiSi", "space_group": "Pnma", "lattice_lengths_A": [6.5, 3.627, 4.988], "face": "(001)", "cells_in_the_ending": 1, "outer_planes_before_relaxing": "TiSi, TiSi at 1.2 Å, TiSi at 2.5 Å", "on_the_relaxed_bare_face": "each element's outermost atom lies at a depth of 0.0 Å for Si and 0.1 Å for Ti", "note": "The lattice lengths are the unstrained crystal's, and the bare levels the strained film's.", "bare_work_function_eV": 3.95}, "fit": "2 cells of TiSi(001) on 3 of YGa₂(0001), with [1-10] along [1-100], in 45.0 Å² and 67 atoms; the film is strained by −0.6% and −3.9% in the plane and +0.9% along its normal", "values": {"work_of_separation_J_per_m2": 2.3, "shortest_distance_across_A": 2.7, "contact_potential_eV": 0.21}, "standard_errors": {}, "definitions": {"work_of_separation_J_per_m2": "The energy to part the interface into two relaxed slabs, with the film still strained.", "shortest_distance_across_A": "The shortest distance between an atom of the substrate and one of the film.", "contact_potential_eV": "The film's work function less the substrate's, on the bare faces that join."}, "search": ["the learned potential PET-MAD, with D3's dispersion, relaxed 32 placings of 2 pairs of endings, and has a work of separation of 2.44 J/m² for this one", "YGa₂ ends, before relaxing and in one cell of its face, in Y, Ga₂ at 2.1 Å", "TiSi ends, before relaxing and in one cell of its face, in TiSi, TiSi at 1.2 Å, TiSi at 2.5 Å"], "other_endings": ["in the same DFT with YGa₂ ending in Ga₂, Y at 2.1 Å, which ranks 0.15 J/m² behind: contact potential −0.43 eV and work of separation 2.16 J/m², with a bare work function of 4.37 eV for YGa₂ and Si–Ga nearest across (its joined cell's furthest atom, of Ga, moved 0.99 Å)"], "bonding": "shortest distance across 2.70 Å (Si–Y, the film's atom first); contacts within 1.17 times their covalent radii and 0.7 Å of both atoms' shortest: Si–Y 11.1 per nm² at 2.70–3.32 Å, Ti–Y 6.7 per nm² at 3.08–3.55 Å", "structure": {"cell_A": [[0.0, 7.212, 0.0], [-6.246, -3.606, 0.0], [0.0, 0.0, 38.4]], "symbols": "Ga Ga Y Ga Ga Y Ga Ga Y Ga Ga Y Ga Ga Y Ga Ga Y Ga Ga Y Ga Ga Y Ga Ga Y Ti Si Si Ti Ti Si Si Ti Ti Si Si Ti Ti Si Si Ti Ti Si Si Ti Ti Si Si Ti Ti Si Si Ti Ti Si Si Ti Ti Si Si Ti Ti Si Si Ti", "substrate_atoms": 27, "positions_from_the_learned_potential_A": [[-4.17, 2.4, 7.53], [-2.09, 1.2, 7.52], [-4.16, -0.0, 9.34], [-4.16, 2.4, 11.39], [-2.08, 1.2, 11.38], [-4.17, 0.01, 13.38], [-4.12, 2.41, 15.59], [-2.09, 1.2, 15.27], [-4.21, -0.06, 17.29], [-0.0, 2.4, 7.53], [-4.17, 4.8, 7.52], [-0.0, 7.21, 9.34], [-0.0, 2.4, 11.39], [-4.16, 4.81, 11.38], [-6.24, 3.59, 13.39], [-0.05, 2.42, 15.49], [-4.17, -2.4, 15.28], [-6.19, -3.56, 17.33], [-2.09, 6.01, 7.53], [-0.0, 4.8, 7.52], [-2.08, 3.6, 9.34], [-2.08, 6.01, 11.39], [-0.0, 4.81, 11.38], [-2.08, 3.61, 13.39], [-2.07, 6.0, 15.58], [-6.24, 1.21, 15.35], [-2.14, 3.73, 17.74], [-0.04, 3.97, 30.78], [-2.44, 4.51, 30.88], [-0.82, 1.71, 29.92], [-4.63, -2.51, 29.67], [-2.0, 3.75, 28.4], [-5.8, -0.49, 28.36], [-4.24, 4.03, 27.25], [-0.44, 1.05, 27.2], [-6.2, 0.21, 25.91], [-2.4, 4.44, 25.84], [-0.84, 1.73, 24.76], [-4.64, -2.5, 24.69], [-2.0, 3.76, 23.39], [-5.81, -0.49, 23.35], [-4.27, 3.98, 22.23], [-0.45, 1.06, 22.14], [-0.02, 3.79, 20.93], [-2.41, 4.46, 20.74], [-0.87, 1.81, 19.57], [-4.69, -2.34, 19.83], [-3.17, 2.16, 30.78], [-5.56, 2.71, 30.88], [-3.95, -0.09, 29.92], [-1.51, -0.71, 29.67], [-5.12, 1.94, 28.4], [-2.68, 1.31, 28.36], [-1.12, 5.83, 27.25], [-3.56, -0.76, 27.2], [-3.08, 2.01, 25.91], [-5.52, 2.63, 25.84], [-3.96, -0.07, 24.76], [-1.52, -0.7, 24.69], [-5.12, 1.93, 23.41], [-2.68, 1.32, 23.35], [-1.07, 5.84, 22.23], [-3.54, -0.8, 22.27], [-3.02, 2.06, 20.93], [-5.48, 2.56, 20.53], [-4.02, 0.04, 19.97], [-1.64, -0.57, 19.82]], "relaxed_positions_A": [[-4.17, 2.4, 7.53], [-2.09, 1.2, 7.52], [-4.16, -0.0, 9.34], [-4.16, 2.4, 11.39], [-2.08, 1.2, 11.38], [-4.16, -0.0, 13.38], [-4.11, 2.4, 15.55], [-2.06, 1.19, 15.32], [-4.21, -0.02, 17.3], [-0.0, 2.4, 7.53], [-4.17, 4.8, 7.52], [-0.0, 7.21, 9.34], [-0.0, 2.4, 11.39], [-4.16, 4.81, 11.38], [-6.23, 3.6, 13.39], [-0.04, 2.41, 15.51], [-4.15, -2.4, 15.38], [-6.11, -3.65, 17.36], [-2.09, 6.01, 7.53], [-0.0, 4.8, 7.52], [-2.08, 3.6, 9.34], [-2.08, 6.01, 11.39], [-0.0, 4.81, 11.38], [-2.08, 3.61, 13.38], [-2.04, 6.0, 15.68], [-6.23, 1.19, 15.34], [-2.14, 3.68, 17.71], [-0.06, 3.97, 30.81], [-2.46, 4.51, 30.91], [-0.84, 1.71, 29.95], [-4.65, -2.51, 29.7], [-2.02, 3.74, 28.43], [-5.82, -0.49, 28.39], [-4.26, 4.03, 27.28], [-0.46, 1.04, 27.23], [-6.22, 0.21, 25.94], [-2.41, 4.44, 25.87], [-0.85, 1.73, 24.79], [-4.65, -2.51, 24.69], [-2.03, 3.78, 23.4], [-5.83, -0.48, 23.35], [-4.29, 3.99, 22.22], [-0.47, 1.07, 22.15], [-0.03, 3.79, 20.94], [-2.44, 4.46, 20.72], [-0.9, 1.81, 19.6], [-4.72, -2.3, 19.82], [-3.18, 2.16, 30.81], [-5.58, 2.71, 30.91], [-3.96, -0.09, 29.95], [-1.52, -0.71, 29.7], [-5.14, 1.94, 28.43], [-2.69, 1.31, 28.39], [-1.14, 5.83, 27.28], [-3.58, -0.76, 27.23], [-3.1, 2.01, 25.94], [-5.54, 2.63, 25.87], [-3.97, -0.07, 24.79], [-1.53, -0.71, 24.69], [-5.14, 1.95, 23.42], [-2.7, 1.33, 23.36], [-1.09, 5.84, 22.21], [-3.56, -0.79, 22.28], [-3.05, 2.04, 20.94], [-5.52, 2.59, 20.48], [-4.04, 0.04, 19.99], [-1.69, -0.56, 19.8]], "largest_force_eV_per_A": 0.034}, "run_times": ["structure search with the learned potential PET-MAD and D3 (67 atoms): 122 s on 16 vCPUs (AMD EPYC).", "r²SCAN+rVV10 relaxation of a slab in our DFT code, 3 runs (40 to 67 atoms): 81 to 251 s each on 16 vCPUs (Intel Xeon).", "r²SCAN+rVV10 single point of a slab in our DFT code, 3 runs (40 to 67 atoms): 107 to 258 s each on 16 vCPUs (Intel Xeon).", "r²SCAN+rVV10 relaxation of a slab in our DFT code, 2 runs (27 atoms): 157 to 197 s each on 16 vCPUs (Intel Xeon).", "r²SCAN+rVV10 single point of a slab in our DFT code, 2 runs (27 atoms): 188 to 267 s each on 16 vCPUs (Intel Xeon)."]}